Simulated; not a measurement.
{"material": "Pm-3m NbO(100) on Fm-3m NiSi₂(110)", "family": "joints between two conductors", "design": {"substrate": "NiSi2", "film": "NbO", "fit": 1}, "method": "One abrupt interface between two stoichiometric slabs in vacuum, at 0 K, with the film strained to the substrate. Indices are on the axes of each space group's standard setting. Each crystal was relaxed beforehand in r²SCAN+rVV10 in VASP. The learned potential PET-MAD ranked its faces and endings, and with D3 chose the arrangement, and but for magnetic metals and some other magnets set the film's thinning and inner displacements and each slab's far face, which DFT holds as they are. r²SCAN+rVV10 in our DFT code (PAW, 480 eV, dipole correction) relaxed up to 6 Å on each side of the interface, and the same atoms of each slab alone, for up to three pairs of endings. The values are those of the pair with the highest work of separation less the cost of its two cuts, which is the potential's less what the bare slabs gain in DFT.", "check_against_measurements": {"summary": "The works were compared with published values for 30 pairs. The 6 pairs of solid elements, whose values rest on estimated surface energies, were 0.27 J/m² off (root mean square), but the 24 of a metal on a carbide, nitride or boride, mostly measured as liquid drops and then raised by 28% (the median by which the solid metals' calculated surface energies exceed their liquids' measured surface tensions), were 1.3 J/m² too high on average, and their differences hardly beat predicting none (1.15 against 1.26 J/m²). The work functions of 41 faces, nearly all of elements, were 0.31 eV off, and 0.11 eV too low on average. Works between other compounds, and the distance, are unchecked. About a fifth of the library was added after this comparison: most of its magnets, ordered alloys and semimetals, every crystal of over 24 atoms, and those with Pr, Nd or a noble gas.", "properties": {"work of separation": {"bar": "missed, with an error in a change of 1.18 J/m², against a bar of 0.45 and 1.44 for predicting no change", "least_change_taken_as_resolved": "1.45 J/m²"}, "contact potential": {"bar": "missed, with an error in a change of 0.41 eV, against a bar of 0.30 and 0.82 for predicting no change", "least_change_taken_as_resolved": "0.45 eV"}}}, "warnings": ["Nothing tests how far the two crystals would react in time, or whether this interface could be grown. Other faces, endings or oxygen contents can give very different values."], "substrate": {"formula": "NiSi2", "space_group": "Fm-3m", "lattice_lengths_A": [5.375, 5.375, 5.375], "face": "(110)", "cells_in_the_ending": 1, "outer_planes_before_relaxing": "NiSi₂, NiSi₂ at 1.9 Å", "on_the_relaxed_bare_face": "each element's outermost atom lies at a depth of 0.0 Å for Si and 0.1 Å for Ni", "bare_work_function_eV": 4.71}, "film": {"formula": "NbO", "space_group": "Pm-3m", "lattice_lengths_A": [4.208, 4.208, 4.208], "face": "(100)", "cells_in_the_ending": 1, "outer_planes_before_relaxing": "Nb₂O, NbO₂ at 2.1 Å", "on_the_relaxed_bare_face": "each element's outermost atom lies at a depth of 0.0 Å for O and 0.6 Å for Nb", "note": "The lattice lengths are the unstrained crystal's, and the bare levels the strained film's.", "bare_work_function_eV": 2.98}, "fit": "6 cells of NbO(100) on 5 of NiSi₂(110), with [012] along [1-11], in 102.1 Å² and 213 atoms; the film is strained by +1.0% and −4.8% in the plane and +1.0% along its normal", "values": {"work_of_separation_J_per_m2": 3.22, "shortest_distance_across_A": 2.49, "contact_potential_eV": -1.74}, "standard_errors": {}, "definitions": {"work_of_separation_J_per_m2": "The energy to part the interface into two relaxed slabs, with the film still strained.", "shortest_distance_across_A": "The shortest distance between an atom of the substrate and one of the film.", "contact_potential_eV": "The film's work function less the substrate's, on the bare faces that join."}, "search": ["the learned potential PET-MAD, with D3's dispersion, relaxed 32 placings of 2 pairs of endings, and has a work of separation of 3.19 J/m² for this one", "NiSi₂ ends, before relaxing and in one cell of its face, in NiSi₂, NiSi₂ at 1.9 Å", "NbO ends, before relaxing and in one cell of its face, in Nb₂O, NbO₂ at 2.1 Å"], "other_endings": [], "bonding": "shortest distance across 2.49 Å (Nb–Si, the film's atom first); contacts within 1.17 times their covalent radii and 0.7 Å of both atoms' shortest: Nb–Si 23.5 per nm² at 2.49–3.17 Å, Nb–Ni 10.8 per nm² at 2.61–3.17 Å", "structure": {"cell_A": [[-7.601, 5.375, 0.0], [-3.8, -10.749, 0.0], [0.0, 0.0, 38.4]], "symbols": "Ni Si Si Ni Si Si Ni Si Si Ni Si Si Ni Si Si Ni Si Si Ni Si Si Ni Si Si Ni Si Si Ni Si Si Ni Si Si Ni Si Si Ni Si Si Ni Si Si Ni Si Si Ni Si Si Ni Si Si Ni Si Si Ni Si Si Ni Si Si Ni Si Si Ni Si Si Ni Si Si Ni Si Si Ni Si Si Ni Si Si Ni Si Si Ni Si Si Ni Si Si Ni Si Si Ni Si Si Ni Si Si Ni Si Si Ni Si Si Ni Si Si Nb O O Nb Nb O Nb O O Nb Nb O Nb O O Nb Nb O Nb O O Nb Nb O Nb O O Nb Nb O Nb O O Nb Nb O Nb O O Nb Nb O Nb O O Nb Nb O Nb O O Nb Nb O Nb O O Nb Nb O Nb O O Nb Nb O Nb O O Nb Nb O Nb O O Nb Nb O Nb O O Nb Nb O Nb O O Nb Nb O Nb O O Nb Nb O Nb O O Nb Nb O Nb O O Nb Nb O", "substrate_atoms": 105, "positions_from_the_learned_potential_A": [[-7.6, -5.37, 7.12], [-5.7, -3.95, 7.01], [-5.7, -1.42, 7.01], [-5.7, -2.68, 9.06], [-7.6, -1.35, 8.9], [-7.6, -4.02, 8.91], [-7.6, -5.37, 10.85], [-5.7, -4.04, 10.85], [-5.7, -1.33, 10.86], [-5.7, -2.69, 12.73], [-7.6, -1.34, 12.73], [-7.6, -4.03, 12.73], [-7.6, -5.37, 14.65], [-5.7, -4.04, 14.62], [-5.71, -1.35, 14.62], [-5.71, -2.7, 16.48], [-7.61, -1.33, 16.5], [-7.61, -4.05, 16.6], [-7.6, -5.38, 18.55], [-5.58, -3.97, 18.33], [-5.75, -1.26, 18.36], [-7.6, 0.0, 7.12], [-5.7, 1.43, 7.01], [-5.7, 3.95, 7.01], [-5.7, 2.69, 9.06], [-7.6, 4.03, 8.9], [-7.6, 1.35, 8.91], [-7.6, 0.0, 10.85], [-5.7, 1.33, 10.85], [-9.5, -6.7, 10.86], [-5.7, 2.69, 12.73], [-7.6, 4.03, 12.73], [-7.6, 1.34, 12.73], [-7.59, 0.0, 14.59], [-5.69, 1.34, 14.62], [-9.5, -6.71, 14.62], [-5.69, 2.7, 16.47], [-7.64, 4.06, 16.54], [-7.61, 1.36, 16.48], [-7.6, 0.06, 18.27], [-5.65, 1.26, 18.36], [-5.81, 3.96, 18.32], [-3.8, -5.37, 7.12], [-1.9, -3.95, 7.01], [-1.9, -1.42, 7.01], [-1.9, -2.68, 9.06], [-3.8, -1.35, 8.9], [-3.8, -4.02, 8.91], [-3.8, -5.37, 10.85], [-1.9, -4.04, 10.85], [-1.9, -1.33, 10.86], [-1.9, -2.69, 12.73], [-3.8, -1.34, 12.73], [-3.8, -4.03, 12.73], [-3.8, -5.37, 14.61], [-1.89, -4.04, 14.61], [-1.91, -1.33, 14.62], [-1.9, -2.69, 16.46], [-3.79, -1.37, 16.49], [-3.76, -4.06, 16.54], [-3.76, -5.5, 18.33], [-1.89, -3.99, 18.45], [-1.91, -1.4, 18.45], [-3.8, 0.0, 7.12], [-5.7, -9.32, 7.01], [-5.7, -6.8, 7.01], [-5.7, -8.06, 9.06], [-7.6, -6.72, 8.9], [-3.8, 1.35, 8.91], [-3.8, 0.0, 10.85], [-1.9, 1.33, 10.85], [-5.7, -6.7, 10.86], [-5.7, -8.06, 12.73], [-7.6, -6.72, 12.73], [-3.8, 1.34, 12.73], [-3.81, -0.01, 14.59], [-1.91, 1.33, 14.63], [-5.7, -6.72, 14.64], [-5.74, -8.09, 16.5], [-7.59, -6.7, 16.6], [-3.8, 1.33, 16.5], [-3.8, -0.06, 18.28], [-5.9, -9.22, 18.76], [-5.67, -6.71, 18.36], [-11.4, -5.37, 7.12], [-9.5, -3.95, 7.01], [-9.5, -1.42, 7.01], [-9.5, -2.68, 9.06], [-3.8, -6.72, 8.9], [-3.8, -9.4, 8.91], [-3.8, -10.75, 10.85], [-9.5, -4.04, 10.85], [-9.5, -1.33, 10.86], [-9.5, -2.69, 12.73], [-3.8, -6.72, 12.73], [-3.8, -9.41, 12.73], [-0.0, -0.0, 14.61], [-9.5, -4.03, 14.64], [-9.49, -1.34, 14.63], [-9.47, -2.66, 16.5], [-3.8, -6.76, 16.49], [-3.8, -9.37, 16.49], [-3.84, -10.64, 18.33], [-9.53, -4.05, 18.36], [-9.31, -1.53, 18.76], [-7.61, 3.59, 31.25], [-6.66, 1.8, 31.39], [-9.51, -6.27, 31.37], [-9.51, -6.27, 29.35], [-6.66, 1.79, 29.33], [-4.76, 2.69, 29.14], [-7.61, 3.58, 27.06], [-6.66, 1.79, 27.13], [-9.51, -6.27, 27.13], [-9.52, -6.27, 25.01], [-6.66, 1.8, 24.99], [-4.76, 2.69, 25.0], [-7.61, 3.59, 22.92], [-6.63, 1.82, 22.85], [-9.52, -6.25, 22.89], [-9.5, -6.13, 20.73], [-6.72, 1.87, 20.62], [-4.78, 2.75, 20.92], [-9.51, -1.78, 31.25], [-8.56, -3.58, 31.39], [-7.61, -0.89, 31.37], [-7.61, -0.89, 29.35], [-8.56, -3.59, 29.33], [-6.66, -2.68, 29.14], [-9.51, -1.79, 27.06], [-8.57, -3.58, 27.13], [-7.61, -0.89, 27.13], [-7.62, -0.89, 24.99], [-8.57, -3.57, 25.0], [-6.66, -2.68, 25.0], [-9.54, -1.8, 22.94], [-8.55, -3.57, 22.87], [-7.61, -0.91, 22.89], [-7.54, -0.9, 20.73], [-8.58, -3.51, 20.7], [-6.64, -2.74, 20.92], [-3.81, -3.57, 31.25], [-2.86, -5.37, 31.39], [-1.91, -2.68, 31.37], [-1.91, -2.68, 29.35], [-2.86, -5.38, 29.33], [-8.56, 0.9, 29.14], [-3.81, -3.58, 27.06], [-2.86, -5.37, 27.13], [-1.91, -2.68, 27.13], [-1.91, -2.68, 25.02], [-2.85, -5.39, 25.01], [-8.56, 0.9, 25.01], [-3.82, -3.58, 22.93], [-2.87, -5.37, 22.9], [-1.92, -2.68, 22.94], [-1.91, -2.68, 20.78], [-2.81, -5.35, 20.75], [-8.52, 0.89, 21.13], [-5.71, 0.01, 31.25], [-4.76, -1.79, 31.39], [-3.81, 0.9, 31.37], [-3.81, 0.9, 29.35], [-4.76, -1.8, 29.33], [-2.86, -0.89, 29.14], [-5.71, 0.0, 27.06], [-4.76, -1.79, 27.13], [-3.81, 0.9, 27.13], [-3.8, 0.9, 24.99], [-4.75, -1.81, 25.0], [-2.87, -0.89, 25.01], [-5.71, 0.0, 22.84], [-4.8, -1.81, 22.85], [-3.82, 0.92, 22.89], [-3.88, 0.91, 20.73], [-4.69, -1.88, 20.62], [-2.91, -0.88, 21.13], [-5.71, -8.95, 31.25], [-0.96, 0.0, 31.39], [-3.81, -8.06, 31.37], [-3.81, -8.06, 29.35], [-0.95, -0.0, 29.33], [-10.46, -4.48, 29.14], [-5.71, -8.96, 27.06], [-0.96, 0.0, 27.13], [-3.81, -8.06, 27.13], [-3.81, -8.06, 25.0], [-0.96, 0.0, 25.01], [-10.46, -4.48, 25.03], [-5.69, -8.94, 22.94], [-0.95, 0.01, 22.9], [-3.82, -8.05, 22.88], [-3.8, -8.05, 20.45], [-1.01, -0.03, 20.75], [-10.51, -4.38, 21.12], [-7.61, -5.37, 31.25], [-6.66, -7.16, 31.39], [-5.71, -4.47, 31.37], [-5.71, -4.48, 29.35], [-6.66, -7.17, 29.33], [-4.76, -6.27, 29.14], [-7.61, -5.37, 27.06], [-6.66, -7.16, 27.13], [-5.71, -4.47, 27.13], [-5.71, -4.47, 25.01], [-6.65, -7.19, 25.0], [-4.76, -6.27, 25.03], [-7.62, -5.37, 22.91], [-6.68, -7.17, 22.87], [-5.72, -4.48, 22.89], [-5.73, -4.6, 20.74], [-6.63, -7.25, 20.7], [-4.71, -6.35, 21.12]], "relaxed_positions_A": [[-7.6, -5.37, 7.12], [-5.7, -3.95, 7.01], [-5.7, -1.42, 7.01], [-5.7, -2.68, 9.06], [-7.6, -1.35, 8.9], [-7.6, -4.02, 8.91], [-7.6, -5.37, 10.85], [-5.7, -4.04, 10.85], [-5.7, -1.33, 10.86], [-5.7, -2.69, 12.73], [-7.6, -1.34, 12.73], [-7.6, -4.03, 12.73], [-7.6, -5.37, 14.64], [-5.7, -4.04, 14.62], [-5.7, -1.36, 14.63], [-5.7, -2.71, 16.49], [-7.6, -1.32, 16.52], [-7.59, -4.07, 16.62], [-7.6, -5.38, 18.56], [-5.58, -3.88, 18.4], [-5.75, -1.28, 18.39], [-7.6, 0.0, 7.12], [-5.7, 1.43, 7.01], [-5.7, 3.95, 7.01], [-5.7, 2.69, 9.06], [-7.6, 4.03, 8.9], [-7.6, 1.35, 8.91], [-7.6, 0.0, 10.85], [-5.7, 1.33, 10.85], [-9.5, -6.7, 10.86], [-5.7, 2.69, 12.73], [-7.6, 4.03, 12.73], [-7.6, 1.34, 12.73], [-7.58, -0.0, 14.59], [-5.7, 1.36, 14.63], [-9.5, -6.71, 14.62], [-5.7, 2.71, 16.48], [-7.65, 4.09, 16.59], [-7.61, 1.35, 16.5], [-7.59, 0.05, 18.31], [-5.66, 1.28, 18.39], [-5.82, 3.88, 18.4], [-3.8, -5.37, 7.12], [-1.9, -3.95, 7.01], [-1.9, -1.42, 7.01], [-1.9, -2.68, 9.06], [-3.8, -1.35, 8.9], [-3.8, -4.02, 8.91], [-3.8, -5.37, 10.85], [-1.9, -4.04, 10.85], [-1.9, -1.33, 10.86], [-1.9, -2.69, 12.73], [-3.8, -1.34, 12.73], [-3.8, -4.03, 12.73], [-3.8, -5.38, 14.62], [-1.89, -4.04, 14.63], [-1.91, -1.33, 14.63], [-1.9, -2.69, 16.48], [-3.79, -1.35, 16.5], [-3.76, -4.09, 16.59], [-3.76, -5.51, 18.39], [-1.9, -3.97, 18.49], [-1.9, -1.4, 18.48], [-3.8, 0.0, 7.12], [-5.7, -9.32, 7.01], [-5.7, -6.8, 7.01], [-5.7, -8.06, 9.06], [-7.6, -6.72, 8.9], [-3.8, 1.35, 8.91], [-3.8, 0.0, 10.85], [-1.9, 1.33, 10.85], [-5.7, -6.7, 10.86], [-5.7, -8.06, 12.73], [-7.6, -6.72, 12.73], [-3.8, 1.34, 12.73], [-3.82, 0.0, 14.59], [-1.92, 1.34, 14.65], [-5.7, -6.73, 14.66], [-5.74, -8.09, 16.55], [-7.61, -6.68, 16.62], [-3.8, 1.32, 16.52], [-3.81, -0.05, 18.31], [-5.88, -9.21, 18.82], [-5.68, -6.72, 18.43], [-11.4, -5.37, 7.12], [-9.5, -3.95, 7.01], [-9.5, -1.42, 7.01], [-9.5, -2.68, 9.06], [-3.8, -6.72, 8.9], [-3.8, -9.4, 8.91], [-3.8, -10.75, 10.85], [-9.5, -4.04, 10.85], [-9.5, -1.33, 10.86], [-9.5, -2.69, 12.73], [-3.8, -6.72, 12.73], [-3.8, -9.41, 12.73], [0.0, 0.01, 14.62], [-9.5, -4.02, 14.66], [-9.49, -1.34, 14.65], [-9.47, -2.66, 16.55], [-3.8, -6.75, 16.52], [-3.8, -9.37, 16.53], [-3.84, -10.62, 18.39], [-9.53, -4.03, 18.43], [-9.33, -1.54, 18.81], [-7.61, 3.6, 31.3], [-6.66, 1.8, 31.44], [-9.51, -6.26, 31.42], [-9.51, -6.26, 29.4], [-6.66, 1.79, 29.38], [-4.76, 2.7, 29.19], [-7.61, 3.59, 27.1], [-6.67, 1.8, 27.18], [-9.52, -6.26, 27.17], [-9.52, -6.26, 25.06], [-6.66, 1.8, 25.05], [-4.76, 2.7, 25.02], [-7.6, 3.59, 22.91], [-6.64, 1.82, 22.93], [-9.52, -6.24, 22.95], [-9.55, -6.14, 20.77], [-6.69, 1.81, 20.7], [-4.79, 2.76, 21.06], [-9.51, -1.78, 31.3], [-8.56, -3.57, 31.44], [-7.61, -0.88, 31.42], [-7.61, -0.89, 29.4], [-8.56, -3.58, 29.38], [-6.66, -2.68, 29.19], [-9.51, -1.78, 27.1], [-8.57, -3.57, 27.18], [-7.62, -0.88, 27.17], [-7.61, -0.89, 25.05], [-8.57, -3.57, 25.05], [-6.66, -2.68, 25.02], [-9.53, -1.79, 22.93], [-8.55, -3.57, 22.96], [-7.6, -0.9, 22.96], [-7.57, -0.91, 20.79], [-8.58, -3.5, 20.8], [-6.64, -2.74, 21.06], [-3.81, -3.57, 31.3], [-2.86, -5.36, 31.44], [-1.91, -2.68, 31.42], [-1.91, -2.68, 29.4], [-2.86, -5.37, 29.38], [-8.56, 0.91, 29.19], [-3.81, -3.57, 27.1], [-2.87, -5.37, 27.18], [-1.91, -2.68, 27.17], [-1.91, -2.68, 25.06], [-2.87, -5.37, 25.05], [-8.56, 0.9, 25.01], [-3.82, -3.57, 22.91], [-2.86, -5.36, 22.97], [-1.91, -2.68, 22.99], [-1.91, -2.68, 20.83], [-2.81, -5.38, 20.82], [-8.51, 0.89, 21.2], [-5.71, 0.02, 31.3], [-4.76, -1.78, 31.44], [-3.81, 0.91, 31.42], [-3.81, 0.91, 29.4], [-4.76, -1.79, 29.38], [-2.86, -0.89, 29.19], [-5.71, 0.01, 27.1], [-4.77, -1.78, 27.18], [-3.81, 0.91, 27.17], [-3.82, 0.9, 25.05], [-4.76, -1.79, 25.05], [-2.87, -0.89, 25.01], [-5.71, 0.01, 22.9], [-4.79, -1.8, 22.93], [-3.82, 0.92, 22.96], [-3.85, 0.93, 20.78], [-4.74, -1.79, 20.7], [-2.91, -0.87, 21.21], [-5.71, -8.94, 31.3], [-0.96, 0.01, 31.44], [-3.81, -8.05, 31.42], [-3.81, -8.05, 29.4], [-0.96, 0.0, 29.38], [-10.46, -4.47, 29.19], [-5.71, -8.95, 27.1], [-0.97, 0.01, 27.18], [-3.81, -8.05, 27.17], [-3.82, -8.05, 25.07], [-0.96, 0.01, 25.05], [-10.46, -4.47, 25.02], [-5.7, -8.94, 22.93], [-0.96, 0.0, 22.97], [-3.81, -8.06, 22.96], [-3.82, -8.05, 20.58], [-1.02, 0.02, 20.81], [-10.53, -4.37, 21.24], [-7.61, -5.36, 31.3], [-6.66, -7.16, 31.44], [-5.71, -4.47, 31.42], [-5.71, -4.47, 29.4], [-6.66, -7.16, 29.38], [-4.76, -6.26, 29.19], [-7.61, -5.37, 27.1], [-6.67, -7.16, 27.18], [-5.72, -4.47, 27.17], [-5.71, -4.47, 25.06], [-6.66, -7.16, 25.05], [-4.77, -6.26, 25.02], [-7.62, -5.37, 22.92], [-6.68, -7.16, 22.96], [-5.71, -4.48, 22.95], [-5.68, -4.59, 20.78], [-6.65, -7.23, 20.8], [-4.7, -6.36, 21.24]], "largest_force_eV_per_A": 0.042}, "run_times": ["structure search with the learned potential PET-MAD and D3 (213 atoms): 536 s on 16 vCPUs (AMD EPYC).", "r²SCAN+rVV10 relaxation of a slab in our DFT code, 3 runs (105 to 213 atoms): 79 to 952 s each on 16 vCPUs (AMD EPYC, Intel Xeon).", "r²SCAN+rVV10 single point of a slab in our DFT code (213 atoms): 231 s on 60 vCPUs (AMD EPYC).", "r²SCAN+rVV10 single point of a slab in our DFT code, 2 runs (105 to 108 atoms): 101 to 166 s each on 16 vCPUs (AMD EPYC)."]}